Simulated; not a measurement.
{"formula": "Ti8Pt7Al15", "space_group": "Imm2", "property": "electric field gradients and quadrupole couplings", "method": {"name": "r²SCAN", "program": "dft", "known_error": "These runs use the DFT code's usual PAW data, as the ground state did."}, "notes": ["The gradients are for atoms at rest. Vzz is the tensor's principal value of largest size. A coupling is the size of eQVzz/h, for the isotope's tabulated quadrupole moment Q (Stone, IAEA, INDC(NDS)-0833, 2021). A site's number counts its element's sites in the structure's order.", "Spin–orbit coupling is left out, which can move the gradients at and beside Pt. In our tests it moved some heavy elements' by next to nothing, and Bi's in Bi₂Se₃ by over half.", "The remaining notes are on the crystal's structure and ground state.", "r²SCAN can give a metal moments that are too large, or that the real one lacks, and can choose the wrong order."], "caution": "Some of these results are doubtful; see the notes after them.", "values": {"sites": {"Ti1": {"Vzz_1e21_V_per_m2": 4.29, "asymmetry": 0.3, "isotope": "49Ti", "quadrupole_coupling_size_MHz": 25.6, "highest_NQR_line_MHz": 5.44}, "Ti2": {"Vzz_1e21_V_per_m2": 2.85, "asymmetry": 0.21, "isotope": "49Ti", "quadrupole_coupling_size_MHz": 17.0, "highest_NQR_line_MHz": 3.63}, "Ti3": {"Vzz_1e21_V_per_m2": 1.24, "asymmetry": 0.83, "isotope": "49Ti", "quadrupole_coupling_size_MHz": 7.38, "highest_NQR_line_MHz": 1.46}, "Ti4": {"Vzz_1e21_V_per_m2": 3.37, "asymmetry": 0.15, "isotope": "49Ti", "quadrupole_coupling_size_MHz": 20.1, "highest_NQR_line_MHz": 4.3}, "Pt1": {"Vzz_1e21_V_per_m2": 3.76, "asymmetry": 0.41, "Vzz_axis": "along b"}, "Pt2": {"Vzz_1e21_V_per_m2": -2.2, "asymmetry": 0.89, "Vzz_axis": "along a"}, "Pt3": {"Vzz_1e21_V_per_m2": 7.5, "asymmetry": 0.6, "Vzz_axis": "along b"}, "Pt4": {"Vzz_1e21_V_per_m2": 9.01, "asymmetry": 0.55, "Vzz_axis": "towards a neighbouring Al"}, "Al1": {"Vzz_1e21_V_per_m2": 0.18, "asymmetry": 0.95, "isotope": "27Al", "quadrupole_coupling_size_MHz": 0.644, "highest_NQR_line_MHz": 0.172}, "Al2": {"Vzz_1e21_V_per_m2": -0.96, "asymmetry": 0.79, "isotope": "27Al", "quadrupole_coupling_size_MHz": 3.4, "highest_NQR_line_MHz": 0.929}, "Al3": {"Vzz_1e21_V_per_m2": 3.16, "asymmetry": 0.0, "isotope": "27Al", "quadrupole_coupling_size_MHz": 11.2, "highest_NQR_line_MHz": 3.36}, "Al4": {"Vzz_1e21_V_per_m2": 3.38, "asymmetry": 0.53, "isotope": "27Al", "quadrupole_coupling_size_MHz": 12.0, "highest_NQR_line_MHz": 3.42}, "Al5": {"Vzz_1e21_V_per_m2": 1.14, "asymmetry": 0.22, "isotope": "27Al", "quadrupole_coupling_size_MHz": 4.03, "highest_NQR_line_MHz": 1.2}, "Al6": {"Vzz_1e21_V_per_m2": 0.41, "asymmetry": 0.47, "isotope": "27Al", "quadrupole_coupling_size_MHz": 1.45, "highest_NQR_line_MHz": 0.418}, "Al7": {"Vzz_1e21_V_per_m2": 3.54, "asymmetry": 0.49, "isotope": "27Al", "quadrupole_coupling_size_MHz": 12.5, "highest_NQR_line_MHz": 3.6}, "Al8": {"Vzz_1e21_V_per_m2": 3.09, "asymmetry": 0.04, "isotope": "27Al", "quadrupole_coupling_size_MHz": 10.9, "highest_NQR_line_MHz": 3.28}}}, "structure": {"cell": {"a": 8.658, "b": 8.695, "c": 12.266}, "sites": [["Ti", "2a", 0, 0, 0], ["Ti", "2a", 0, 0, 0.4251], ["Ti", "4c", 0.2419, 0, 0.5904], ["Ti", "8e", 0.2094, 0.215, 0.2096], ["Pt", "2a", 0, 0, 0.7139], ["Pt", "2b", 0, 0.5, 0.2137], ["Pt", "2b", 0, 0.5, 0.712], ["Pt", "8e", 0.2497, 0.2474, 0.9606], ["Al", "2a", 0, 0, 0.2133], ["Al", "4c", 0.2466, 0, 0.8346], ["Al", "4c", 0.3031, 0, 0.0595], ["Al", "4c", 0.3045, 0, 0.365], ["Al", "4d", 0, 0.2455, 0.5882], ["Al", "4d", 0, 0.2437, 0.8323], ["Al", "4d", 0, 0.3139, 0.0539], ["Al", "4d", 0, 0.3044, 0.3638]], "relaxed_in": "r²SCAN", "starting_structure": "a guess, made by putting other elements into another crystal's structure, and relaxing or resizing it with learned potentials"}, "ground_state": {"method": "r²SCAN", "program": "dft", "energy_above_hull_meV_per_atom": 0, "magnetic_order": "ferrimagnetic", "kind_of_order_is_decided_in_this_method": false}, "notes_on_the_results": {"notes": ["By Löwdin's projections in the DFT code, Pt1's d orbitals hold 8.95 electrons, and dxy + dx²−y² − (dxz + dyz)/2 − dz² is −0.02, with z along the axis of Vzz; Pt3's d orbitals hold 8.98 electrons, and dxy + dx²−y² − (dxz + dyz)/2 − dz² is −0.01, with z along the axis of Vzz; Pt4's d orbitals hold 8.95 electrons, and dxy + dx²−y² − (dxz + dyz)/2 − dz² is 0.00, with z along the axis of Vzz. These counts move charge from anions to cations, so they compare only between sites with like neighbours, and to about 0.03 electron. A positive imbalance makes Vzz more positive, but uneven p orbitals, which aren't counted, often outweigh it.", "The gradient at Pt1, Pt2, Pt3 and Pt4 is what is left of large parts that cancel.", "At Ti1, Ti2, Ti3, Ti4, Al1, Al2, Al3, Al4, Al5, Al6, Al7 and Al8, a coarser mesh of k-points may change the gradient by up to a quarter, or by 0.04 × 10²¹ V/m² where it is small.", "We haven't compared a gradient at Pt1, Pt2, Pt3 and Pt4 with measurement, so the known error doesn't cover it.", "The gradients are those of the magnetic state, whose order, uneven filling of the orbitals or slight distortion can give a site a gradient or an asymmetry that the structure's symmetry forbids. Where it makes a site's atoms differ, the largest is given. Vzz runs from +8.69 to +9.01 at Pt4 and from −1.21 to +1.24 at Ti3. An NQR line leaves out the hyperfine field of that order, which would split it.", "Where the asymmetry is near 1, Vzz's sign and axis say little.", "The remaining notes are on the crystal's structure and ground state.", "The magnetic order is undecided, since the lowest states are too close to rank with confidence.", "In its magnetic order, a distortion shifts atoms by up to 0.02 Å, which is averaged out in the structure that is given."]}, "run_times": {"this_property": ["r²SCAN single point with electric field gradients (30 atoms, 6×6×6 k-mesh, spin-polarised): 4.0 min on 16 vCPUs (Intel Xeon).", "r²SCAN single point with electric field gradients on a coarser k-mesh as a check (30 atoms, 5×5×5 k-mesh, spin-polarised): 5.3 min on 16 vCPUs (Intel Xeon).", "r²SCAN single point (30 atoms, 192 k-points, spin-polarised): 4.3 min on 16 vCPUs (Intel Xeon).", "Together these used 3.6 vCPU-hours."]}}